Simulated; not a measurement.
{"formula": "Ca2NF", "space_group": "Fd-3m", "property": "elastic stiffness", "method": {"name": "r²SCAN, from the stresses under strains of about 1% with the atoms relaxed, at 0 K", "program": "dft", "known_error": "In our tests of r²SCAN on semiconductors and insulators without moments, the bulk modulus was typically 6% from the measured one (167 crystals), and the shear modulus 4%, mostly too high (57)."}, "notes": ["The constants are the independent ones, in Voigt's notation.", "The first three moduli are a polycrystal's, as Hill's means of Reuss's and Voigt's bounds, and they give the sound speeds and the Debye temperature. The hydrostatic bulk modulus is a single crystal's, in the limit of zero pressure. The minimum conductivity is Cahill's estimate of what vibrations alone would carry in the same solid fully disordered, at high temperature, and isn't the crystal's.", "An elastically stable crystal can still have unstable vibrations.", "The remaining notes are on the crystal's structure and ground state.", "The gap in r²SCAN is typically 20 to 30% too narrow, by our tests."], "values": {"bulk_modulus_GPa": 76.4, "shear_modulus_GPa": 49.8, "young_modulus_GPa": 123, "poisson_ratio": 0.23, "elastically_stable": true, "elastic_constants_GPa": {"C11": 128, "C12": 50.5, "C44": 58.8}, "density_g_per_cm3": 3.07, "hydrostatic_bulk_modulus_GPa": 76.4, "bulk_modulus_bounds_GPa": [76.4, 76.4], "shear_modulus_bounds_GPa": [48.8, 50.8], "universal_anisotropy_index": 0.21, "bulk_over_shear_modulus": 1.53, "young_moduli_along_x_y_z_GPa": [99.8, 99.8, 99.8], "linear_compressibilities_along_x_y_z_per_TPa": [4.36, 4.36, 4.36], "longitudinal_sound_speed_km_per_s": 6.82, "transverse_sound_speed_km_per_s": 4.03, "mean_sound_speed_km_per_s": 4.46, "debye_temperature_K": 535, "minimum_lattice_thermal_conductivity_W_per_m_K": 1.3}, "structure": {"origin_choice": 2, "cell": {"a": 9.93}, "sites": [["Ca", "32e", 0.2396, 0.2396, 0.2396], ["N", "16c", 0, 0, 0], ["F", "16d", 0.5, 0.5, 0.5]], "relaxed_in": "r²SCAN", "starting_structure": "a calculated one from the Open Quantum Materials Database"}, "ground_state": {"method": "r²SCAN", "program": "dft", "energy_above_hull_meV_per_atom": 0, "magnetic_order": "none"}, "run_times": {"this_property": ["r²SCAN relaxation in a fixed cell for the elastic constants, 2 runs (16 atoms, 4×4×4 k-mesh, 4 steps): 16 s each on 16 vCPUs (AMD EPYC)."]}}